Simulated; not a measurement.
{"formula": "BaPdPt2Ga4", "space_group": "R-3m", "property": "optical response and colour of a metal", "method": {"name": "r²SCAN", "program": "dft", "known_error": "In our tests on 21 metals, its reflectance near 633 nm missed the measured one by 4 percentage points in the median, but by 19 to 28 in copper, TiN and AuAl₂, and in an earlier test by 38 in VN."}, "notes": ["The spectrum is that of independent particles, without local fields or spin–orbit coupling. The free electrons' damping isn't calculated, but taken as 0.1 eV. The transitions between bands are smeared by 0.1 eV, and their lifetimes, which would smooth peaks and dips, are left out.", "A reflectance is a flat surface's at normal incidence, and the colour is that of its mirror reflection in daylight. They and ε are means over polarisations. The film is free-standing and has that mean ε, and the sunlight is AM1.5G. The sphere is far smaller than the wavelength, and a value for a range is a mean over photon energy. The dip is the lowest clear local minimum from 390 to 750 nm, and its place is only rough.", "The lowest plasmon is taken as the first energy at which ε₁ rises through zero with an ε₂ under 2, or under 5 if that zero is sharp. The strongest peak of energy loss can lie far higher. Over 8 eV ε₁ often grazes zero, so the plasmon can be many eV wide, and another zero could have counted. Its energy hasn't been tested against measurement."], "values": {"unscreened_plasma_energy_of_free_electrons_eV": 4.78, "least_unscreened_plasma_energy_over_polarisations_eV": 2.27, "polarisation_of_plasmon_and_onset": "across c", "lowest_plasmon_eV": 12.53, "interband_onset_eV": null, "reflectance_percent": {"450 nm": 34, "550 nm": 61, "633 nm": 68, "650 nm": 68}, "permittivity_at_633_nm": {"ε1": -10, "ε2": 15}, "dip_in_reflectance": {"wavelength_nm": 420, "reflectance_percent": 33}, "interband_ε2": {"0.5 eV": 56, "0.75 eV": 53, "1 eV": 32, "1.25 eV": 24, "1.5 eV": 20, "2 eV": 13, "3 eV": 7.4, "5 eV": 6.5}, "plasmonic_quality_−ε1/ε2_at_633_nm": 0.69, "colour_CIELAB": {"L*": 82, "a*": -1, "b*": 25, "C*": 25}, "sunlight_absorbed_by_an_opaque_piece_percent": 38, "daylight_through_a_10_nm_film_percent": 40, "width_of_hyperbolic_range_eV": 0.0, "absorption_of_a_small_sphere_in_water_um2_per_um3": {"400 to 700 nm": 27, "700 to 1350 nm": 4.3}, "mean_interband_ε2_from_800_to_2500_nm": 36}, "structure": {"cell": {"a": 4.309, "c": 29.249}, "sites": [["Ba", "3a", 0, 0, 0], ["Pd", "3b", 0, 0, 0.5], ["Pt", "6c", 0, 0, 0.2256], ["Ga", "6c", 0, 0, 0.1331], ["Ga", "6c", 0, 0, 0.4097]], "relaxed_in": "r²SCAN", "starting_structure": "a calculated one from the Alexandria database"}, "ground_state": {"method": "r²SCAN", "program": "dft", "energy_above_hull_meV_per_atom": 86, "magnetic_order": "none"}, "notes_on_the_results": {"notes": ["The free electrons' plasma energy is 4.78 eV (5.6 across c and 2.3 along c). The plasmon is given for light polarised across c, where the crystal conducts best. That polarisation's ε₁ first rises through zero at 2.74 eV, but with an ε₂ of 6.2 that is too damped to count as a plasmon. The lowest zero that is sharp, or has little loss, is the plasmon at 12.53 eV.", "Up to 8 eV, the mean ε₂ of the transitions between bands has local peaks of 52 at 0.6 eV, 8.7 at 3.4 eV and 6.7 at 7.4 eV. For light polarised across c, the ε₂ of the transitions between bands is already over 1 at 0.3 eV, the lowest energy that is looked at, so no onset is given. A clear window, in which it stays under 1 just above the plasmon, is looked for only where the plasmon lies under 5 eV.", "At 633 nm, depending on the polarisation, it reflects 71% across c and 62% along c, a contrast of 9 points.", "Between 0.5 and 5 eV, a small sphere of it in water absorbs with its most prominent peak at 2.52 eV, where its cross-section for each volume is 41 μm² per μm³ and ε is −2.6 + 5.9i for the polarisation that absorbs most. By 5 eV that cross-section has risen further, to 64. The sphere's plasmon needs ε₁ near −3.5 and a small ε₂.", "From 4.11 eV to 5.88 eV, ε₁ is negative for one polarisation and positive for another, and that is the widest of several such stretches. But to count as hyperbolic it has to be larger in size than ε₂ in both, and no such range is 0.05 eV wide. Within that stretch it comes nearest at 4.54 eV, where ε is −1.0 + 7.2i across c and 1.1 + 7.5i along c."]}, "run_times": {"this_property": ["r²SCAN single point with independent-particle optics (8 atoms, 400 k-points, 125 bands, k·p interpolation between the k-points): 1.8 min on 4 vCPUs (AMD EPYC)."]}}